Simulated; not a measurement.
{"formula": "Hf3MnFe8", "space_group": "R3m", "property": "magnetic moments under pressure", "method": {"name": "r²SCAN, from cells of slightly less and more volume with the shape and atoms relaxed, at 0 K", "program": "dft", "known_error": "In our tests of r²SCAN on three strongly magnetic metals, the net moment's fall with pressure was within 12% of the measured one in two of them, but three times too small in YFe₂, and in 29 crystals whose d ln m/d ln V was 1 or more, another meta-GGA found no magnetic order in half, and typically differed by a factor of two in the rest."}, "notes": ["The values leave out spin–orbit coupling.", "The remaining notes are on the crystal's structure and ground state.", "r²SCAN can give a metal moments that are too large, or that the real one lacks, and can choose the wrong order."], "values": {"log_moment_slope_with_log_volume": 0.92, "hydrostatic_bulk_modulus_GPa": 156}, "structure": {"cell": {"a": 4.917, "c": 24.103}, "sites": [["Hf", "3a", 0, 0, 0], ["Hf", "3a", 0, 0, 0.1282], ["Hf", "3a", 0, 0, 0.5077], ["Mn", "3a", 0, 0, 0.629], ["Fe", "3a", 0, 0, 0.3156], ["Fe", "3a", 0, 0, 0.8157], ["Fe", "9b", 0.1673, 0.8327, 0.3985], ["Fe", "9b", 0.1672, 0.8328, 0.8996]], "relaxed_in": "r²SCAN", "starting_structure": "a calculated one, made by putting other elements into a structure from the Materials Project or the Crystallography Open Database and relaxing it with the learned potential PET-OMat"}, "ground_state": {"method": "r²SCAN", "program": "dft", "energy_above_hull_meV_per_atom": 0, "magnetic_order": "ferrimagnetic"}, "notes_on_the_results": {"notes": ["With 2% less and more volume (steps of 0.02 in ln V), and the shape and atoms relaxed, in the same magnetic order, the pressure changes by +3.23 and −2.99 GPa, which is a bulk modulus of 156 GPa. Each 1% of volume changes a by 0.34% and c by 0.33%.", "The integral of the spin density's size, which is 2.34 μB per atom, changes by −1.87% when squeezed and by +1.82% when stretched, so d ln m/d ln V is 0.92. The net moment changes by −0.167 and +0.144 μB per formula unit."]}, "run_times": {"this_property": ["r²SCAN relaxation in a fixed cell, 5 runs (12 atoms, 500 k-points, spin-polarised): from 18 s (1 step) to 58 s (3 steps) on 16 vCPUs, summing to 2.7 min."]}}